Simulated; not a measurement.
{"property": "core-level binding energies and their shifts (XPS)", "surface": "bare monoclinic HfO₂(-111)", "species": "MeOH (methanol), adsorbed whole. Its O is bonded to 1 Hf of the surface. It donates 1 hydrogen bond.", "structure_from": "r²SCAN+rVV10 in our DFT code relaxed it, after a search with a learned potential. It's the lowest structure found in which the adsorbate stays whole, and its reactions, which may lead lower, weren't searched for. In that functional it lies at -1.54 eV from the clean slab and the free adsorbate.", "series": ["Core levels after adsorption of water and the alcohols, ROH, on bare monoclinic HfO₂(-111), changing the group R", "Core levels after adsorption of MeOH on bare oxides, changing the oxide", "Core levels after adsorption of MeOH on bare HfO₂, changing its form and face", "Core levels after adsorption of MeOH on monoclinic HfO₂(-111), changing how the surface is ended"], "slab": "The slab was cut from the bulk crystal, with 3 trilayers, of which the lowest is held. Its back is bare and relaxed. Here its cell has 73 O, 36 Hf, C and 4 H in all, on 1.31 nm², which makes 0.76 of the added species per nm².", "definition": "A binding energy is the energy that takes one electron out of that atom's core shell, with the other electrons relaxed and the nuclei held, as in the main line of an X-ray photoelectron spectrum (XPS). It counts from the clean face's vacuum level, with the substrate's own lines held where they are on the clean face, as spectra are aligned in practice. A measured spectrum counts from the sample's Fermi level, and so lies several eV lower, so it's the distances between the lines here, the substrate's included, that compare with one. A shift is this line less the other, so that a positive one is a higher binding energy. Its initial-state part is the change in the depth of the shell's Kohn–Sham level without a hole, and its final-state part is the rest, which is negative where the hole is better screened. Satellites, multiplets and vibrations are left out.", "method": "Plane-wave PAW DFT in VASP 6.6.1, in r²SCAN, HSE06 and PBEsol, all on that one structure, with a cutoff of 450 eV, real-space projectors, Gaussian smearing of 0.05 eV, the Γ point, and the Coulomb kernel cut off across the vacuum. The PAW files are O, Hf_sv_GW, C and H. Each energy is the difference of two self-consistent total energies, with and without the hole (ΔSCF). The hole is spherical and has no spin, and the rest of the core is frozen. The runs have no spin. The electron leaves the slab. Our own classical correction turns the thin slab, with a hole in every cell, into a thick solid with one hole. It treats the hole as a charge in a layered dielectric (after Komsa and Pasquarello, Phys. Rev. Lett. 110, 095505, 2013), whose permittivity is the slab's own answer to a field in r²SCAN. With a hole the bands' fillings are held, with few or no empty bands, so VASP's warnings of too few bands and of their order are expected. The energy is minimised until a step gains under 3 meV, or for at most 16 steps (twice, if those still gain over 30), in PBEsol from the ground state's orbitals, and then in each other functional from the last one's. That aims at the state which grows out of the ground state, though where the hole pulls an empty level down, electrons can drift into it. Charges are Bader's, from critic2, and count the hole's own. They're only a rough guide to a shift, since a hole makes its atom's basin swell, and the border between two atoms of one element moves easily. So a species' gain of Bader electrons overstates what the hole draws from the slab, most of all where its atom is bonded to the surface. A bond here is a distance within about 0.4 Å of the sum of two covalent radii.", "scale": "The calculation gives only differences, so each functional is made to match one measured line of each element, which no shift depends on: O 1s at 539.9 eV in H2O gas (as given by Ozaki et al., 2016); C 1s at 290.84 eV in CH4 gas (as given by Wang and Chong, 2025); Hf 4f7/2 at 14.2 eV from the Fermi level in hafnium (as given by the X-Ray Data Booklet), with HSE06 made to match r²SCAN on HfCl4 gas instead. ", "known_errors": "Our lab check was on OH, water and small molecules on oxides, half of them on TiO₂. r²SCAN missed 14 measured shifts between two lines of one element in one sample by 0.30 eV on average, or 11% of their mean size (HSE06 by 0.31 eV and PBEsol by 0.29 eV), and by 1.1 at most, and had the right sign in 14 of the 14 of 0.2 eV or more. It missed 4 distances between lines of unlike elements by 0.34 eV on average, or 0.16% (HSE06 by 0.26 eV and PBEsol by 0.53 eV), and by 0.5 at most. That met our own marks. It had no case like this one, with such a species on this sort of substrate, so these values' errors may be larger. A transition metal's own line in a compound is less sure: r²SCAN missed 6 measured shifts of Ti, Cr, Fe and Co between gases by 0.45 eV on average, or 18% (HSE06 by 0.30 eV). The scale of Hf is set in a metallic crystal, and carries over to other materials less well. On such scales r²SCAN's binding energies of gases were off from measurements by -0.1 to +0.1 eV for Sn, -1.2 to -0.3 eV for Ti, -1.1 to -0.3 eV for Cr, +0.3 to +0.4 eV for Fe and +0.2 to +0.9 eV for Co (at most 0.3%), and no other element was tested. A distance between such a line and another element's has that error too, and shifts between like compounds should be surer. On the molecules by which we chose the PAW files, r²SCAN's shifts differed on average from those of all-electron PySCF, whose whole core relaxes, by 0.03 eV for O (2%; 8 molecules; 0.05 eV in the final-state part alone), 0.05 eV for C (1%; 10 molecules; 0.03 eV in the final-state part alone) and 0.04 eV for Hf (2%; 3 molecules; 0.25 eV in the final-state part alone). In tests on a few insulators and semiconductors, a line moved by 0.03 eV on average and 0.16 at most with the holes twice as far apart, at the same coverage (21 holes, in PBEsol); by 0.03 eV on average and 0.10 at most with a thicker slab (9 holes, in PBEsol); by 0.01 eV on average and 0.08 at most with a finer k-mesh (15 holes, in PBEsol); by 0.03 eV on average and 0.13 at most with a cutoff of 600 eV and exact projectors (9 holes, in r²SCAN). Between our thin slabs of one compound, the distance of the substrate's own lines from each other varies by up to about 0.4 eV (0.7 in SrTiO₃). No shift of a surface species from a free molecule was checked against measurements, and such a one also has the error of the face's vacuum level. The lines are for this coverage, and include the field of the species in the other cells. In three PBEsol tests outside metals, a quarter of the coverage moved a line by 0.14 to 0.37 eV, or 14 to 27% of the species' change to the vacuum level. A line also depends on its structure: bonds 0.02 Å shorter moved one molecule's Hf 4f by 0.22 eV.", "substrate": {"about": "Its own lines are of a hole on one atom near the clean slab's middle, which is only 4 Å under its outermost atoms, moved by their initial-state shifts to the mean of that element's atoms there.", "binding_energy_eV": {"Hf 4f7/2": {"r²SCAN": 21.57, "HSE06": 21.54, "PBEsol": 21.24}, "O 1s": {"r²SCAN": 535.48, "HSE06": 535.48, "PBEsol": 535.65}}, "standard_deviation_of_those_atoms'_levels_in_r²SCAN_eV": {"Hf": 0.1, "O": 0.33}, "electronic_permittivity_in_the_slab's_middle_in_r²SCAN": 4.5, "change_of_the_vacuum_level_from_the_clean_face's_in_r²SCAN_eV": -0.37}, "lines": [{"line": "O 1s", "atom": "O1", "which_is": "O in MeOH, bonded to H and C, and to Hf of the surface", "atoms_like_it_with_itself": 1, "bond_lengths_ang": {"H": [1.06], "C": [1.43], "surface Hf": [2.22]}, "hydrogen_bonds": ["donated to O, 1.45 Å from the H"], "height_over_the_clean_face's_outermost_heavy_atom_ang": 0.7, "binding_energy_eV": {"r²SCAN": 537.89, "HSE06": 537.88, "PBEsol": 537.94}, "shifts": [{"from": "the substrate's own line", "eV": {"r²SCAN": 2.4, "HSE06": 2.39, "PBEsol": 2.29}, "initial-state_part_in_r²SCAN_eV": 1.11, "final-state_part_in_r²SCAN_eV": 1.29}, {"from": "free MeOH's O bonded to H and C", "eV": {"r²SCAN": -1.21, "HSE06": -1.22, "PBEsol": -1.24}, "initial-state_part_in_r²SCAN_eV": 1.15, "final-state_part_in_r²SCAN_eV": -2.36}], "in_r²SCAN": {"bader_charge_without_and_with_the_hole_e": [-1.27, -0.76], "species'_gain_of_bader_electrons_with_the_hole": 0.23, "correction_for_the_hole's_images_already_included_eV": 2.47}}, {"line": "C 1s", "atom": "C2", "which_is": "C in MeOH, bonded to 3 H and O", "atoms_like_it_with_itself": 1, "bond_lengths_ang": {"H": [1.09, 1.09, 1.09], "O": [1.43]}, "height_over_the_clean_face's_outermost_heavy_atom_ang": 1.8, "binding_energy_eV": {"r²SCAN": 291.82, "HSE06": 291.87, "PBEsol": 291.73}, "shifts": [{"from": "free MeOH's C bonded to 3 H and O", "eV": {"r²SCAN": -0.68, "HSE06": -0.66, "PBEsol": -0.75}, "initial-state_part_in_r²SCAN_eV": 0.84, "final-state_part_in_r²SCAN_eV": -1.52}], "in_r²SCAN": {"bader_charge_without_and_with_the_hole_e": [0.47, -0.6], "species'_gain_of_bader_electrons_with_the_hole": 0.16, "correction_for_the_hole's_images_already_included_eV": 2.65}}, {"line": "Hf 4f7/2", "atom": "Hf3", "which_is": "surface Hf bonded to 6 O, and to O of the species", "atoms_like_it_with_itself": 1, "bond_lengths_ang": {"O": [2.09, 2.11, 2.12, 2.13, 2.15, 2.21], "species O": [2.22]}, "height_over_the_clean_face's_outermost_heavy_atom_ang": -1.3, "binding_energy_eV": {"r²SCAN": 21.65, "HSE06": 21.64, "PBEsol": 21.31}, "shifts": [{"from": "the substrate's own line", "eV": {"r²SCAN": 0.08, "HSE06": 0.1, "PBEsol": 0.07}, "initial-state_part_in_r²SCAN_eV": -0.02, "final-state_part_in_r²SCAN_eV": 0.1}], "in_r²SCAN": {"bader_charge_without_and_with_the_hole_e": [2.65, 2.79], "correction_for_the_hole's_images_already_included_eV": 2.18}}], "agreement_of_the_functionals": {"shifts_whose_sign_they_agree_on": 3, "shifts_whose_sign_they_disagree_on": 0, "other_shifts_within_0.1_eV_of_zero_in_one_or_more": 1, "their_mean_span": "0.07 eV, or 6% of the shifts' mean size"}, "clean_face's_top_atoms'_binding_energies_in_r²SCAN_eV": ["O bonded to 2 Hf, 0.0 Å deep: 534.35", "Hf bonded to 6 O, 1.4 Å deep: 21.67", "O bonded to 3 Hf, 0.5 Å deep: 535.17", "Hf bonded to 7 O, 1.4 Å deep: 21.33", "O bonded to 4 Hf, 2.2 Å deep: 535.37", "O bonded to 3 Hf, 1.0 Å deep: 535.04", "O bonded to 3 Hf, 2.5 Å deep: 535.28"], "structure": {"about": "In Å, with z along the outward normal. The atoms with lines are numbered, and the rest of the species and the slab's nearest atoms follow.", "cell_ang": [[11.87, 0.0, 0.0], [-4.945, 11.033, 0.0], [0.0, 0.0, 22.0]], "atoms": ["O1 0.00 0.00 0.00", "C2 0.86 -0.25 1.11", "Hf3 0.37 0.84 -2.02", "H 1.37 -1.21 0.99", "H 1.61 0.54 1.17", "H 0.27 -0.28 2.03", "H -0.56 -0.87 -0.20", "O -1.24 -2.06 -0.68", "O -1.64 0.28 -1.98", "O 0.80 -1.14 -2.63", "O 1.55 2.42 -2.80", "O -0.76 2.62 -1.71", "O 2.37 0.45 -1.33", "O 0.00 0.79 -4.19", "Hf -2.86 -1.34 -1.65", "O 1.64 -3.12 -1.13", "Hf -0.19 -3.05 -2.15", "Hf 2.86 -1.59 -1.87", "Hf 1.14 -1.03 -4.71", "Hf -2.77 2.07 -1.89", "Hf 1.30 2.39 -4.95", "Hf 3.46 2.34 -1.62", "Hf 0.44 4.30 -2.10", "O 2.43 0.54 -4.89", "O -1.94 -2.26 -3.16"]}, "run_times": ["the ground state of a slab in VASP, in PBEsol and then r²SCAN and then HSE06, with its answer to a field (114 atoms): 1,961 s on 16 vCPUs (AMD EPYC).", "a core hole of a slab in VASP, in PBEsol and then r²SCAN and then HSE06, 3 runs (114 atoms): 1,834 to 2,047 s each on 16 vCPUs (AMD EPYC)."]}